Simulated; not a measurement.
{"formula": "ZrPdPt2", "space_group": "P4/mmm", "property": "Bader charges", "method": {"name": "r²SCAN, with Bader's analysis of the density", "program": "our DFT code", "known_error": "In our tests on over 100 crystals, our DFT code's and VASP's mean charges of an element differed by 0.01 e in the median, and by about 0.3 e at most, in perchlorates, where our DFT code's match a calculation with all the electrons."}, "notes": ["A Bader charge is not an oxidation state: in a salt it's usually smaller, and in an alloy it also counts how the atoms share the space.", "Our own script averages the atoms' charges, and gives any maximum of the density on a bond between two like atoms of a non-metal or metalloid to those atoms.", "Electrons between the atoms, as in an electride, count as an atom's unless the density has a maximum there.", "The values leave out spin–orbit coupling."], "values": {"mean_charges_e": {"Zr": 1.92, "Pd": -0.35, "Pt": -0.79}, "mean_basin_volumes_Å3": {"Zr": 11.8, "Pd": 15.7, "Pt": 18.6}}, "structure": {"cell": {"a": 4.027, "c": 3.987}, "sites": [["Zr", "1a", 0, 0, 0], ["Pd", "1c", 0.5, 0.5, 0], ["Pt", "2e", 0, 0.5, 0.5]], "relaxed_in": "r²SCAN", "starting_structure": "a calculated one from the Open Quantum Materials Database"}, "ground_state": {"method": "r²SCAN", "program": "our DFT code", "energy_above_hull_meV_per_atom": 0, "magnetic_order": "none"}, "run_times": {"this_property": ["Our DFT code, r²SCAN single point with Bader charges (4 atoms, 3,168 k-points): 18 s on 4 vCPUs (AMD EPYC)."]}}